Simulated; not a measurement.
{"formula": "Sc3NbN4", "space_group": "Cmmm", "property": "plasma frequency and Fermi velocity", "method": {"name": "r²SCAN", "program": "The DFT code and BoltzTraP2 26.3.1", "known_error": "In our tests on 28 metals, its plasma frequencies missed the measured ones by 13% in the median and were mostly too high, most of all in the magnets Fe and FeSn, at 1.7 and 2.6 times the measured."}, "notes": ["BoltzTraP2 interpolated the bands from 6975 irreducible k-points. The sums over the Fermi surface are at 300 K, without spin–orbit coupling. The plasma frequency is Drude's, unscreened. All electrons are taken to have one mean free path λ, which isn't calculated. Correlations that make electrons heavier are left out."], "structure": {"cell": {"a": 6.331, "b": 8.904, "c": 3.139}, "sites": [["Sc", "2a", 0, 0, 0], ["Sc", "4f", 0.25, 0.25, 0.5], ["Nb", "2b", 0.5, 0, 0], ["N", "4h", 0.2539, 0, 0.5], ["N", "4i", 0, 0.2543, 0]], "relaxed_in": "r²SCAN", "starting_structure": "a calculated one from the Alexandria database"}, "values": {"plasma_frequency_eV": 5.2, "rms_fermi_velocity_1e5_m_per_s": 6.95, "resistivity_times_mean_free_path_1e-16_ohm_m2": 13.2, "lowest_plasma_frequency_eV": 4.68, "highest_plasma_frequency_eV": 5.5, "resistivity_times_mean_free_path_along_best_axis_1e-16_ohm_m2": 12.0, "resistivity_times_mean_free_path_along_worst_axis_1e-16_ohm_m2": 15.6}, "ground_state": {"method": "r²SCAN", "program": "dft", "energy_above_hull_meV_per_atom": 47, "magnetic_order": "none"}, "notes_on_the_results": {"notes": ["The plasma frequency is 5.50 eV along c, 5.39 along b and 4.68 along a, with a root mean square of 5.20. On their own k-mesh, these sums have 0.24 states per eV and atom at the Fermi level.", "The resistivity times λ is 12.0 × 10⁻¹⁶ Ω m² along c, 12.4 along b and 15.6 along a, with a harmonic mean of 13.2."]}, "run_times": {"this_property": ["r²SCAN single point with band energies (8 atoms, 540 k-points, bands at 152 k-points): 17 s on 4 vCPUs (AMD EPYC).", "r²SCAN single point with band energies, 10 runs (8 atoms, 540 k-points): from 7 s (bands at 320 k-points) to 24 s (bands at 2,533 k-points) on 16 vCPUs (AMD EPYC), summing to 2.4 min.", "BoltzTraP2, band interpolation and Boltzmann transport, 4 runs (8 atoms, 3 bands): from 5 s (152 irreducible k-points) to 39 s (2,533 irreducible k-points) on 4 vCPUs (AMD EPYC), summing to 61 s.", "BoltzTraP2, band interpolation and Boltzmann transport (8 atoms, 3 bands, 6,975 irreducible k-points): 2.4 min on 32 vCPUs (AMD EPYC).", "Together these used 2.0 vCPU-hours."]}}